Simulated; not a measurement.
{"formula": "Rb2PuBr6", "space_group": "Fm-3m", "property": "effective masses", "method": {"name": "r²SCAN+rVV10 without spin–orbit coupling or phonons, as the bare bands' conductivity masses, averaged over each edge's carriers at 300 K", "program": "The DFT code and BoltzTraP2 26.3.1"}, "notes": ["The distance to the next band is the least at one k-point, among the states within 0.1 eV of the edge.", "The masses are averaged over magnetic domains.", "The moments are held in their order, which a real crystal may have lost at 300 K. Another order, even of nearly the same energy, can halve or double a heavy mass.", "Values are capped at 50 mₑ. A heavier mass is only rough, and the interpolation's noise can make it far too light.", "In reality an actinide's 5f bands are much changed by spin–orbit coupling and by correlation, which are left out, so the figures for any edge that is made of them are only a rough guide.", "The remaining notes are on the crystal's structure and ground state.", "A partly filled 5f shell has several states in r²SCAN, and a calculation can end in one that is up to 0.1 eV per atom above the lowest, with another gap and another ranking of the magnetic orders.", "r²SCAN puts the filled 5f levels of plutonium too high and the empty ones too low, so the real gap may be much wider than r²SCAN's, as it was by 1.5 to 2 eV in our tests of three dioxides.", "r²SCAN+rVV10 can choose the wrong magnetic order, or give one to a crystal that really has none."], "caution": "Some of these results are doubtful; see the notes after them.", "values": {"electron_mass_mₑ": 5.5, "electron_density_of_states_mass_mₑ": 8.2, "effective_density_of_conduction_states_at_300_K_per_cm3": 5.8e+20, "distance_to_the_next_conduction_band_of_its_spin_eV": 0.01, "hole_mass_mₑ": "over 50", "hole_density_of_states_mass_mₑ": 23, "effective_density_of_valence_states_at_300_K_per_cm3": 2.8e+21, "distance_to_the_next_valence_band_of_its_spin_eV": 0.07}, "structure": {"cell": {"a": 10.781}, "sites": [["Rb", "8c", 0.25, 0.25, 0.25], ["Pu", "4a", 0, 0, 0], ["Br", "24e", 0.254, 0, 0]], "relaxed_in": "r²SCAN+rVV10", "starting_structure": "a calculated one from the Alexandria database"}, "ground_state": {"method": "r²SCAN+rVV10", "program": "dft", "energy_above_hull_meV_per_atom": 17, "magnetic_order": "antiferromagnetic"}, "notes_on_the_results": {"notes": ["Holes: 720 mₑ in all directions. Their density-of-states mass, with all bands and valleys, is 23.1 mₑ. At the edge's own wavevector, the next band of its spin lies 0.19 eV lower. Among the states within 0.1 eV of the edge, that vertical distance falls to about 0.07 eV.", "HSE06 puts a band edge in another valley, so the masses may differ from these.", "The gap of these bands, 0.77 eV, is well under HSE06's, 2.32, so their edges may be other states than the real ones, or have other shapes.", "The magnetic cell is twice as large as the crystal's primitive cell. That folds the bands, so the next band can be the same one, brought from another wavevector.", "The remaining notes are on the crystal's structure and ground state.", "The crystal lies 17 meV per atom above another structure of this formula, one built by analogy with a form of Rb₂PuCl₆, in space group P6_3mc.", "The ground state's moments on plutonium are the spins alone, without the orbital moments that spin–orbit coupling brings. The real moments on plutonium, and their order, may be quite different, or they may vanish.", "In its magnetic order, a distortion strains the crystal by up to 0.6%, which is averaged out in the structure that is given."], "on_the_method": {"known_error": "We have no test on magnets or on bands as narrow as its electrons' and holes', whose masses depend strongly on the functional, and whose real carriers often hop as small polarons."}}, "run_times": {"this_property": ["r²SCAN+rVV10 single point with band energies, 5 runs (18 atoms, 64 k-points, spin-polarised): from 45 s (bands at 106 k-points) to 2.6 min (bands at 320 k-points) on 16 vCPUs, summing to 7.1 min.", "BoltzTraP2, band interpolation and Boltzmann transport (18 atoms, 12 bands, 111 irreducible k-points): 5 s on 4 vCPUs (AMD EPYC).", "Together these used 1.9 vCPU-hours."]}}